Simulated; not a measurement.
{"formula": "CoSn(BO3)2", "space_group": "R-3", "property": "effective masses", "method": {"name": "r²SCAN+U without spin–orbit coupling or phonons, as the bare bands' conductivity masses, averaged over each edge's carriers at 300 K", "program": "The DFT code and BoltzTraP2 26.3.1"}, "notes": ["A carrier's mass is the harmonic mean over directions.", "The distance to the next band is the least at one k-point, among the states within 0.1 eV of the edge.", "A density-of-states mass is that of one band with both spins which would hold as many carriers.", "The moments are held in their order, which a real crystal may have lost at 300 K. Another order, even of nearly the same energy, can halve or double a heavy mass.", "These masses can depend strongly on the U, and with the same U two codes differed by a quarter in one of our tests. Real carriers in such a crystal may hop as small polarons, which are left out.", "Coordinates of k are in the reciprocal axes of the conventional cell.", "The remaining notes are on the crystal's structure and ground state.", "In our tests on oxides, the gap in r²SCAN with a U missed measured ones by 0.5 eV on average, and was about as often too wide as too narrow.", "r²SCAN+U can choose the wrong magnetic order, or give one to a crystal that really has none."], "caution": "Some of these results are doubtful; see the notes after them.", "structure": {"cell": {"a": 4.735, "c": 14.918}, "sites": [["Co", "3a", 0, 0, 0], ["Sn", "3b", 0, 0, 0.5], ["B", "6c", 0, 0, 0.2482], ["O", "18f", 0.0053, 0.2933, 0.2483]], "relaxed_in": "r²SCAN+U (U = 2.3 eV on Co)", "starting_structure": "a calculated one, made by putting other elements into a structure from the Materials Project or the Crystallography Open Database and relaxing it with the learned potential PET-OMat"}, "values": {"electron_mass_mₑ": 0.88, "electron_masses_by_direction_mₑ": {"in the ab plane": 0.73, "along c": 1.5}, "electron_density_of_states_mass_mₑ": 0.53, "effective_density_of_conduction_states_at_300_K_per_cm3": 9.8e+18, "conduction_bottom_at": "Γ", "distance_to_the_next_conduction_band_of_its_spin_eV": 0.25, "distance_to_the_conduction_bottom_of_the_other_spin_eV": 0.07, "hole_mass_mₑ": 7.2, "hole_masses_by_direction_mₑ": {"in the ab plane": 5.1, "along c": 35}, "hole_density_of_states_mass_mₑ": 10, "effective_density_of_valence_states_at_300_K_per_cm3": 8.2e+20, "valence_top_at": "zone-boundary point k = (0, 0.5, 1)", "distance_to_the_next_valence_band_of_its_spin_eV": 0.07, "distance_to_the_valence_top_of_the_other_spin_eV": 0.13}, "ground_state": {"method": "r²SCAN+U", "program": "dft", "energy_above_hull_meV_per_atom": 0, "magnetic_order": "ferromagnetic", "kind_of_order_is_decided_in_this_method": false}, "notes_on_the_results": {"notes": ["The remaining notes are on the crystal's structure and ground state.", "The magnetic order is undecided, since the lowest states are too close to rank with confidence."], "on_the_method": {"known_error": "We have no test on magnets or on bands as narrow as its holes', whose masses depend strongly on the functional and the U, and whose real carriers often hop as small polarons."}}, "run_times": {"this_property": ["r²SCAN+U single point with band energies, 5 runs (10 atoms, 432 k-points, spin-polarised): from 10 s (bands at 114 k-points) to 16 s (bands at 320 k-points) on 16 vCPUs (AMD EPYC), summing to 70 s.", "BoltzTraP2, band interpolation and Boltzmann transport (10 atoms, 7 bands, 610 irreducible k-points): 12 s on 4 vCPUs (Intel Xeon).", "Together these used 19 vCPU-minutes."]}}